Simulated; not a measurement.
{"formula": "KBa4As3O", "space_group": "I4/mcm", "property": "refractive index and optical absorption", "method": {"name": "r²SCAN+rVV10 by independent particles, moved to HSE06's gap, without excitons, local fields, phonons or spin–orbit coupling", "program": "dft", "known_error": "In our tests on 54 crystals with direct gaps over 1.2 eV, it missed the refractive index measured below the gap by 3% on average, while Abbe numbers were about a quarter too high, and absorption near the edge was often only half the measured."}, "notes": ["The onsets share the error of HSE06's gap. In our tests on 150 semiconductors to which it gave 1 to 4 eV, HSE06 missed the measured gap by 0.3 eV on average, and was up to about 1 eV too narrow in ionic ones.", "Coordinates of k are in the reciprocal axes of the conventional cell.", "The remaining notes are on the crystal's structure and ground state.", "The gap in r²SCAN+rVV10 is typically 20 to 30% too narrow, by our tests."], "caution": "Some of these results are doubtful; see the notes after them.", "structure": {"cell": {"a": 8.364, "c": 15.903}, "sites": [["K", "4c", 0, 0, 0], ["Ba", "16l", 0.1665, 0.6665, 0.1508], ["As", "4a", 0, 0, 0.25], ["As", "8h", 0.3935, 0.8935, 0], ["O", "4b", 0, 0.5, 0.25]], "relaxed_in": "r²SCAN+rVV10", "starting_structure": "a guess, made by putting other elements into another crystal's structure, and relaxing or resizing it with learned potentials"}, "values": {"refractive_index_at_long_wavelengths": 2.57, "electronic_permittivity": 6.61, "refractive_index_at_589_nm": 2.95, "refractive_index_at_589_nm_by_polarisation": {"across c": 2.97, "along c": 2.91}, "birefringence_at_long_wavelengths": 0.033, "birefringence_at_589_nm": 0.063, "abbe_number": null, "onset_of_direct_absorption_at_1_per_μm_eV": 2.1, "onset_above_band_gap_eV": 0.21, "onset_of_direct_absorption_at_10_per_μm_eV": 2.66, "direct_absorption_at_589_nm_per_μm": 1.0, "efficiency_of_an_ideal_solar_cell_0.5_μm_thick_by_direct_absorption_percent": 18.1}, "ground_state": {"method": "r²SCAN+rVV10", "program": "dft", "energy_above_hull_meV_per_atom": 0, "magnetic_order": "none"}, "notes_on_the_results": {"notes": ["Every transition is moved up by 0.44 eV, which makes the least direct gap 1.98 eV, as in HSE06. The band gap in HSE06 is 1.90 eV, and without phonons nothing is absorbed between the two.", "The transition across r²SCAN+rVV10's least direct gap, at a point near k = (0.3, 0.3, 0), is weak: its Kane energy 2|p|²/m is 0.05 eV, as a mean over polarisations (0.07 across c and 0.00 along c). The first transition at that point whose mean Kane energy is 1 eV or more lies 1.45 eV higher.", "Some polarisation reaches 1 per μm at 2.07 eV, and at 2.18 eV all of them do, a spread of 0.11 eV. By axis, it is first reached at 2.07 eV across c and 2.18 eV along c. In between, the strongest absorption falls back to 1.5 per μm, at 2.18 eV.", "Up to 9 eV, the mean ε₂, smoothed by 0.1 eV, has a peak of 12 at 3.8 eV.", "Light of 589 nm lies above the direct gap, so the index there is the real part of a complex one, which we haven't tested and which can change fast with the wavelength. The mean index rises by 0.3738 from 656 to 486 nm, for an Abbe number of 5.2, which doesn't count, since the crystal absorbs at or near those wavelengths.", "Sunlight (AM1.5G) offers 17.0 mA/cm² above the band gap of 1.90 eV, of which a film 500 nm thick on a mirror, with no reflection at its front, absorbs 12.4 by direct transitions. With only the radiative loss of a perfect absorber with that gap, a film's efficiency would be 18.1%."]}, "run_times": {"this_property": ["HSE06 single point with band energies (18 atoms, 32 k-points, bands at 6 k-points): 80 s on 16 vCPUs (Intel Xeon).", "r²SCAN+rVV10 single point with independent-particle optics (18 atoms, 32 k-points, 237 bands, k·p interpolation between the k-points): 2.3 min on 4 vCPUs (Intel Xeon).", "r²SCAN+rVV10 single point with independent-particle optics (18 atoms, 32 k-points, 1 k-point for the optics, 75 empty bands): 68 s on 4 vCPUs (Intel Xeon).", "Together these used 35 vCPU-minutes."]}}